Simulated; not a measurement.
{"material": "amorphous Ta₀.₈La₀.₂O₂.₃ on InAs", "family": "amorphous insulators on silicon, germanium and other cubic channels", "design": {"channel": "InAs", "host": "Ta", "guest": "La", "share": 0.2, "nitrogen": 0}, "what": "one cell of amorphous Ta₀.₈La₀.₂O₂.₃", "formula": "La6Ta24O69", "method": "Quenched from the melt with the learned potential PET-MAD, which also gave the vibrations, and relaxed with its cell in r²SCAN (our DFT code). The gap with vibrations is from one snapshot, so its difference from the gap at rest is noisy. A gap is at Γ. It passes over one filled level for every 20 anions, and up to as many empty ones that are spread over fewer than ten atoms. The optical permittivity is from r²SCAN in VASP.", "check_against_measurements": {"summary": "This method failed its check, against internal photoemission from one group on 12 channels and photoemission from seven groups on silicon. Between channels, a change in the insulator's conduction edge over the channel's valence edge was 0.68 eV off (root mean square), where 0.5 was allowed and predicting no change gives 0.70. A change of insulator was 0.69 eV off for electrons, against 0.64, and 0.87 for holes, against 0.92. Without silica, both were about twice as far off as predicting no change. Against internal photoemission, the conduction edges of insulators other than silica lay 0.5 eV too low on silicon, on average, and 0.5 eV too high on germanium. Barriers for holes were 0.7 eV too high on average, and Al₂O₃'s and HfO₂'s on silicon 0.9 to 2.3 eV too high. Nine of the alloy channels weren't compared, SiGe among them. The channel's gap, which the barrier for electrons subtracts, is unchecked, as are the density, the permittivity and the bonds.", "properties": {}}, "caveats": ["By our own rule, a cell is partly crystallised if its cations' strongest Bragg peak is over half a perfect crystal's. Glassy ones have 0.15 to 0.4 of it, and some lie between.", "The hybrid's gaps of these glasses can miss those of real films by about 2 eV either way. Silica's is 9.9 eV against a measured 8.9 (Afanas'ev and Stesmans, 2000)."], "quench_ps": 14.4, "partly_crystallised": false, "density_g_cm3": 7.257, "optical_permittivity_zz": 4.268, "gap_ev": {"r2scan": 4.028, "hse06": 5.091, "dielectric_dependent_pbe0": 5.716, "dielectric_dependent_pbe0_with_vibrations": 5.325}, "cations": {"La": {"anions_around": 7.667, "median_bond_angstrom": 2.496}, "Ta": {"anions_around": 5.542, "median_bond_angstrom": 1.967}}, "largest_force_left_ev_angstrom": 0.026, "structure_from_learned_potential": {"lattice_angstrom": [[11.316, 0.0, 0.0], [0.0, 11.316, 0.0], [0.0, 0.0, 11.316]], "sites_fractional": [["O", 0.5844, 0.9844, 0.1939], ["Ta", 0.4658, 0.9771, 0.8487], ["Ta", 0.4941, 0.1084, 0.5671], ["O", 0.8617, 0.4078, 0.889], ["O", 0.9209, 0.72, 0.549], ["O", 0.7861, 0.8525, 0.2595], ["O", 0.3394, 0.2225, 0.2913], ["La", 0.0091, 0.2888, 0.7722], ["O", 0.1885, 0.1665, 0.0417], ["O", 0.299, 0.6638, 0.0399], ["Ta", 0.3519, 0.6731, 0.5618], ["O", 0.6508, 0.4158, 0.4697], ["O", 0.2805, 0.5625, 0.8447], ["O", 0.8382, 0.3102, 0.15], ["O", 0.9914, 0.4068, 0.3098], ["Ta", 0.2085, 0.5156, 0.0196], ["O", 0.0506, 0.5222, 0.5051], ["O", 0.8844, 0.1208, 0.8632], ["Ta", 0.2494, 0.2506, 0.4615], ["O", 0.6355, 0.1983, 0.5752], ["O", 0.5561, 0.2541, 0.1495], ["Ta", 0.8548, 0.7494, 0.3911], ["O", 0.0873, 0.6437, 0.9787], ["O", 0.3086, 0.3781, 0.025], ["Ta", 0.8915, 0.9948, 0.2603], ["O", 0.6182, 0.7744, 0.0619], ["O", 0.4809, 0.4197, 0.3052], ["O", 0.005, 0.4974, 0.7351], ["Ta", 0.2967, 0.2346, 0.9269], ["O", 0.488, 0.1011, 0.7333], ["Ta", 0.6865, 0.9262, 0.0736], ["O", 0.0744, 0.9447, 0.8003], ["O", 0.7058, 0.7567, 0.4654], ["O", 0.73, 0.517, 0.6902], ["O", 0.1345, 0.168, 0.3828], ["O", 0.838, 0.8904, 0.9731], ["O", 0.7028, 0.4947, 0.2366], ["Ta", 0.7048, 0.4844, 0.859], ["O", 0.5418, 0.9525, 0.5576], ["O", 0.1887, 0.6955, 0.6299], ["O", 0.1572, 0.5175, 0.1793], ["Ta", 0.9081, 0.959, 0.8397], ["La", 0.9631, 0.2396, 0.4582], ["O", 0.0348, 0.1186, 0.6425], ["O", 0.2076, 0.9412, 0.2933], ["Ta", 0.1228, 0.5146, 0.3475], ["Ta", 0.173, 0.0406, 0.6807], ["O", 0.6748, 0.3181, 0.796], ["Ta", 0.9616, 0.5644, 0.8989], ["O", 0.1424, 0.3062, 0.5705], ["O", 0.6206, 0.0216, 0.9585], ["Ta", 0.6955, 0.3499, 0.6285], ["O", 0.3009, 0.1092, 0.5697], ["O", 0.6547, 0.4123, 0.0122], ["Ta", 0.4865, 0.441, 0.474], ["O", 0.1585, 0.681, 0.3715], ["O", 0.3721, 0.3398, 0.8078], ["O", 0.5698, 0.8718, 0.7882], ["O", 0.5, 0.0808, 0.3838], ["O", 0.8482, 0.085, 0.3829], ["Ta", 0.5686, 0.4331, 0.1636], ["Ta", 0.1685, 0.8466, 0.4137], ["O", 0.4082, 0.8551, 0.9662], ["Ta", 0.4596, 0.1368, 0.2319], ["O", 0.1967, 0.1758, 0.8015], ["La", 0.6887, 0.7488, 0.6857], ["O", 0.8195, 0.9044, 0.7183], ["Ta", 0.4494, 0.731, 0.0803], ["La", 0.7372, 0.218, 0.9921], ["O", 0.414, 0.1285, 0.9472], ["La", 0.2107, 0.7836, 0.8734], ["Ta", 0.1895, 0.0261, 0.1353], ["Ta", 0.0345, 0.6293, 0.6346], ["O", 0.5288, 0.4291, 0.6458], ["O", 0.7963, 0.6264, 0.8809], ["O", 0.1632, 0.9085, 0.0342], ["O", 0.4937, 0.5646, 0.1044], ["Ta", 0.408, 0.4916, 0.7622], ["O", 0.3103, 0.9509, 0.7715], ["O", 0.2461, 0.4203, 0.3911], ["Ta", 0.8661, 0.4601, 0.2013], ["O", 0.9086, 0.5427, 0.0712], ["O", 0.0881, 0.4281, 0.9357], ["O", 0.3317, 0.8162, 0.4669], ["O", 0.0306, 0.052, 0.1954], ["La", 0.5445, 0.8673, 0.3702], ["O", 0.8932, 0.6138, 0.3152], ["O", 0.4662, 0.614, 0.4509], ["O", 0.446, 0.6926, 0.6877], ["O", 0.5422, 0.5453, 0.8509], ["O", 0.9861, 0.8656, 0.363], ["O", 0.3595, 0.0318, 0.1526], ["O", 0.4232, 0.2822, 0.501], ["O", 0.9966, 0.705, 0.7872], ["O", 0.334, 0.5042, 0.5971], ["O", 0.8577, 0.316, 0.6174], ["O", 0.7983, 0.0534, 0.1329], ["O", 0.4234, 0.7811, 0.2272], ["O", 0.1395, 0.9251, 0.5571]]}, "structure_after_r2scan": {"lattice_angstrom": [[11.311, 0.218, 0.186], [0.218, 11.104, -0.001], [0.186, -0.001, 11.448]], "sites_fractional": [["O", 0.5905, 0.9793, 0.2004], ["Ta", 0.4752, 0.9701, 0.8499], ["Ta", 0.5071, 0.1047, 0.5688], ["O", 0.8577, 0.4168, 0.8795], ["O", 0.9179, 0.734, 0.5347], ["O", 0.8051, 0.8481, 0.2364], ["O", 0.3505, 0.2334, 0.295], ["La", 0.0135, 0.2948, 0.7734], ["O", 0.186, 0.1773, 0.0472], ["O", 0.2934, 0.6605, 0.045], ["Ta", 0.3385, 0.6743, 0.5675], ["O", 0.6607, 0.4198, 0.4771], ["O", 0.2673, 0.5572, 0.8493], ["O", 0.8587, 0.3023, 0.1222], ["O", 0.9873, 0.3864, 0.3139], ["Ta", 0.1922, 0.5176, 0.0193], ["O", 0.0284, 0.5194, 0.5073], ["O", 0.8971, 0.1211, 0.869], ["Ta", 0.2598, 0.2561, 0.4655], ["O", 0.643, 0.1992, 0.5772], ["O", 0.5658, 0.2484, 0.1577], ["Ta", 0.8645, 0.7503, 0.374], ["O", 0.0753, 0.655, 0.9555], ["O", 0.3031, 0.3844, 0.0227], ["Ta", 0.8889, 0.0049, 0.25], ["O", 0.6149, 0.7682, 0.0715], ["O", 0.489, 0.4284, 0.3158], ["O", 0.0255, 0.507, 0.745], ["Ta", 0.2929, 0.2366, 0.9273], ["O", 0.4994, 0.0927, 0.7326], ["Ta", 0.6924, 0.9139, 0.0748], ["O", 0.0825, 0.9301, 0.7921], ["O", 0.712, 0.753, 0.4411], ["O", 0.7268, 0.5243, 0.696], ["O", 0.1562, 0.1578, 0.3948], ["O", 0.8385, 0.886, 0.9617], ["O", 0.7172, 0.4763, 0.2399], ["Ta", 0.6908, 0.4928, 0.8622], ["O", 0.5679, 0.9466, 0.556], ["O", 0.1707, 0.6997, 0.6313], ["O", 0.1327, 0.5219, 0.1787], ["Ta", 0.916, 0.9582, 0.8325], ["La", 0.9735, 0.2165, 0.466], ["O", 0.0395, 0.1189, 0.6527], ["O", 0.2076, 0.9329, 0.2842], ["Ta", 0.1018, 0.5151, 0.3475], ["Ta", 0.1849, 0.04, 0.6824], ["O", 0.6763, 0.3181, 0.798], ["Ta", 0.9435, 0.5716, 0.8981], ["O", 0.1473, 0.3073, 0.5751], ["O", 0.6166, 0.0076, 0.9614], ["Ta", 0.7014, 0.3512, 0.6341], ["O", 0.3137, 0.1093, 0.5795], ["O", 0.6535, 0.4104, 0.0141], ["Ta", 0.497, 0.4463, 0.481], ["O", 0.1509, 0.6802, 0.3813], ["O", 0.3661, 0.3363, 0.803], ["O", 0.5759, 0.8579, 0.7827], ["O", 0.4887, 0.0698, 0.3904], ["O", 0.8348, 0.097, 0.3702], ["Ta", 0.5787, 0.4261, 0.1722], ["Ta", 0.1624, 0.8504, 0.4107], ["O", 0.412, 0.8475, 0.9634], ["Ta", 0.4648, 0.1308, 0.2369], ["O", 0.1963, 0.1718, 0.8069], ["La", 0.7208, 0.7682, 0.6651], ["O", 0.8235, 0.9362, 0.7091], ["Ta", 0.4442, 0.7238, 0.0837], ["La", 0.7349, 0.2122, 0.983], ["O", 0.4129, 0.1277, 0.9448], ["La", 0.2282, 0.7827, 0.8742], ["Ta", 0.1907, 0.0335, 0.137], ["Ta", 0.0217, 0.6313, 0.6318], ["O", 0.5302, 0.4306, 0.652], ["O", 0.7714, 0.6294, 0.9041], ["O", 0.1667, 0.9198, 0.0323], ["O", 0.4965, 0.5599, 0.1166], ["Ta", 0.399, 0.4923, 0.7625], ["O", 0.3185, 0.9513, 0.772], ["O", 0.2294, 0.4205, 0.3882], ["Ta", 0.8793, 0.4445, 0.192], ["O", 0.9052, 0.5469, 0.0692], ["O", 0.0784, 0.4262, 0.9442], ["O", 0.3262, 0.8144, 0.4663], ["O", 0.0315, 0.0687, 0.204], ["La", 0.534, 0.853, 0.3727], ["O", 0.9191, 0.6081, 0.3072], ["O", 0.4777, 0.6247, 0.4713], ["O", 0.4042, 0.695, 0.7064], ["O", 0.5237, 0.5428, 0.8583], ["O", 0.9849, 0.8779, 0.3587], ["O", 0.3608, 0.0383, 0.1545], ["O", 0.4318, 0.285, 0.504], ["O", 0.9294, 0.7051, 0.7657], ["O", 0.3317, 0.5021, 0.594], ["O", 0.8641, 0.3167, 0.6184], ["O", 0.7969, 0.0536, 0.1218], ["O", 0.4129, 0.7811, 0.2264], ["O", 0.1433, 0.9371, 0.5509]]}, "run_times": ["r²SCAN and HSE06 on the channel's crystal in our DFT code (8 atoms): 52 s on 16 vCPUs (AMD EPYC).", "melt, quench and vibrations of the glass with PET-MAD, 6 runs (99 atoms): 1,501 to 2,446 s each on 4 vCPUs (AMD EPYC).", "r²SCAN relaxation of the glass in our DFT code, 6 runs (99 atoms): 170 to 598 s each on 16 vCPUs (AMD EPYC, Intel Xeon).", "levels of the glass in our DFT code, once with HSE06 and twice with dielectric-dependent PBE0, 6 runs (99 atoms): 294 to 474 s each on 16 vCPUs (AMD EPYC, Intel Xeon).", "melt and quench of the insulator on the channel with PET-MAD, 10 runs (245 atoms): 553 to 1,244 s each on 16 vCPUs (AMD EPYC, Intel Xeon).", "r²SCAN relaxation of the stack in our DFT code, 10 runs (245 atoms): 449 to 1,393 s each on 16 vCPUs (AMD EPYC, Intel Xeon)."]}